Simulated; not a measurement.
{"formula": "Ti3GeO8", "space_group": "C222", "property": "doping limits", "method": {"name": "r²SCAN supercells of the charged native defects, at one k-point, corrected for their size, and set against HSE06's band edges", "program": "VASP 6.6.1, with our DFT code for the band edges and the permittivity, and pydefect 0.10.1 for the correction", "known_error": "Where two crystals' limits differed by 0.75 eV or more, the one with the lower value had reached the higher measured carrier density in 26 of 26 p-type pairs, mostly against three oxides, and 36 of 47 n-type ones, and in wide gaps the limits can be too hopeful by 0.7 eV or more."}, "notes": ["The limits are from vacancies of Ti, Ge and O; interstitial Ti, Ge and O; the antisites O on Ti, O on Ge, Ti on O, Ge on O and Ge on Ti. Net charges are in brackets, with any spin. With its electrons paired, each is taken at its usual charges, or, if it has none, at growing charges of both signs, up to one that is too great for it, and beyond 4 only as far as its ions' full charges lead. Unpaired electrons are tried where one of those states has a level for them. A listed state needn't be the defect's stable one anywhere in the gap, and at a high charge may include carriers that the host traps beside it. The supercell has 72 atoms, and its images lie 9.6 Å apart. There, at one mean-value k-point, away from Γ, VASP relaxed 117 defect structures with PBEsol, and then, with r²SCAN, each defect's best at each charge that it held. A relaxation stops, often at its first step in the second functional, once it is predicted to gain under 4 meV more in the first or 8 meV in the second, and that gain is counted. One that runs out of steps may have up to 50 meV left. The size correction (after Kumagai and Oba) uses a static permittivity of 21 to 34 by axis.", "A limit is the Fermi level at which the first of these native defects costs nothing, and says nothing of whether a dopant dissolves or is shallow.", "The remaining notes are on the crystal's structure and ground state.", "The gap in r²SCAN is typically 20 to 30% too narrow, by our tests."], "caution": "Some of these results are doubtful; see the notes after them.", "structure": {"cell": {"a": 5.296, "b": 9.565, "c": 5.297}, "sites": [["Ti", "2a", 0, 0, 0], ["Ti", "4k", 0.25, 0.25, 0.7498], ["Ge", "2c", 0.5, 0, 0.5], ["O", "4g", 0, 0.2047, 0], ["O", "4h", 0, 0.301, 0.5], ["O", "8l", 0.2472, 0.4593, 0.7456]], "relaxed_in": "r²SCAN", "starting_structure": "a calculated one from the Alexandria database"}, "values": {"host_band_gap_eV": 3.96, "p_type_limit_above_valence_band_eV": 1.81, "n_type_limit_below_conduction_band_eV": 0.02, "growth_for_these_limits": "the best for each doping", "are_only_lower_bounds": true}, "ground_state": {"method": "r²SCAN", "program": "our DFT code", "energy_above_hull_meV_per_atom": 30, "magnetic_order": "none"}, "notes_on_the_results": {"notes": ["Aligned by the mean electrostatic potential, HSE06's valence-band top lies 0.69 eV below r²SCAN's, and its conduction-band bottom 0.50 eV above r²SCAN's, whose gap is 2.77 eV with the supercell's settings. HSE06 can make a gap this wide too narrow, and both limits too hopeful. In our tests the limits were up to 0.7 eV too hopeful in main-group oxides and nitrides, and the gaps fell shortest in salts, while those of titanates and a tantalate were about right. The chemical potentials are bounded by the crystal's competing phases, calculated in our DFT code with r²SCAN at 0 K, and by O₂ at 1000 K and 1 bar, with free energies from CODATA and the NIST-JANAF tables. Any lower form of its own formula is ignored. These energies put the crystal 30 meV per atom above its competing phases of other formulas, which is within the functional's error, so it is taken as level with them, which narrows the chemical potentials' range or fixes them.", "p-type limit: 1.81 eV, counted from the valence-band top into the gap. With the Fermi level there, interstitial Ge (4+) costs nothing. This is with chemical potentials, counted from the elements at 0 K, of −7.78 eV for Ti, −3.25 eV for Ge and −1.10 eV for O, in equilibrium with O₂ gas at 1000 K and 1 bar, solid GeO₂ from the Materials Project and solid TiO₂ from the Materials Project.", "In that growth, with the Fermi level at the valence-band top, the formation energies, in the order in which the donors would pin it, are −7.22 eV for interstitial Ge (4+), −6.65 eV for interstitial Ti (4+), −3.26 eV for the O vacancy (2+), −9.05 eV for Ge on O (6+), −9.04 eV for Ti on O (6+), −5.87 eV for Ti on O (5+, spin 1/2), −3.45 eV for interstitial Ti (3+, spin 1/2), −5.66 eV for Ge on O (5+, spin 1/2), −4.17 eV for Ge on O (4+), −2.82 eV for interstitial Ge (3+, spin 1/2), −2.25 eV for Ti on O (4+), −0.35 eV for interstitial Ge (2+), −0.10 eV for Ge on O (3+, spin 1/2), 0.33 eV for Ti on O (3+, spin 1/2), 2.82 eV for Ge on O (2+), 3.47 eV for Ti on O (2+), 10.92 eV for O on Ti (2+) and 8.12 eV for O on Ti (+, spin 3/2). Where a defect costs more at a greater charge, by these energies it never takes that charge with the Fermi level in the gap. Interstitial Ge (4+) has 5 O at 1.80 to 1.84 Å, and one O atom has moved 0.7 Å towards it.", "n-type limit: 0.02 eV, counted from the conduction-band bottom into the gap. With the Fermi level there, the Ge vacancy (4−) costs nothing. By HSE06's edges that is too near the edge to tell whether n-type doping is hindered. This is with chemical potentials, counted from the elements at 0 K, of −4.52 eV for Ti, 0.00 eV for Ge and −2.73 eV for O, in equilibrium with elemental Ge, solid GeO₂ from the Materials Project and solid TiO₂ from the Materials Project.", "In that growth, with the Fermi level at the conduction-band bottom, the formation energies, in the order in which the acceptors would pin it, are −0.07 eV for the Ge vacancy (4−), 0.48 eV for the Ti vacancy (4−), 4.14 eV for O on Ti (6−), 1.89 eV for interstitial O (2−), 5.18 eV for O on Ti (5−, spin 1/2), 3.30 eV for the Ti vacancy (3−, spin 1/2), 4.46 eV for O on Ge (4−), 4.52 eV for O on Ti (4−), 5.93 eV for O on Ge (3−, spin 1/2), 6.44 eV for O on Ti (3−, spin 1/2), 3.47 eV for interstitial O (−, spin 1/2), 7.79 eV for O on Ge (2−), 8.03 eV for O on Ti (2−), 10.03 eV for O on Ge (−, spin 1/2) and 10.57 eV for O on Ti (−, spin 1/2). Where a defect costs more at a greater charge, by these energies it never takes that charge with the Fermi level in the gap. Around the Ge vacancy (4−), its 6 nearest O (at first 1.89 Å away) move by 0.1 to 0.5 Å outwards.", "O on Ti (4+), O on Ti (3+), O on Ge (2+) and O on Ge (+) are left out, since each doesn't hold that charge here, and takes electrons from the valence band or from distant atoms. O on Ge (6−), O on Ge (5−), Ti on O (2−), Ti on O (−), Ge on O (2−), Ge on O (−), Ge on Ti (2−) and Ge on Ti (−) are left out, since each doesn't hold that charge here, and gives electrons to the conduction band or to distant atoms. Whether a defect holds a charge was tested only in PBEsol or r²SCAN, so a state that is left out might be held with the Fermi level between r²SCAN's band edge and HSE06's. The n-type limit lies beyond r²SCAN's own band edge, so such a state could pin the Fermi level sooner. Ti on Ge wasn't calculated, being neutral at the ions' usual charges. But such an added ion may take another charge, so a limit may be too hopeful. A hole or an electron in a wide orbital that is made of a band's own states is taken to move with that band's edge from r²SCAN to HSE06. The formation energies above include that change, which is 2.76 eV for O on Ti (2+) and 0.50 eV for Ge on O (3+, spin 1/2)."]}, "run_times": {"this_property": ["Our DFT code, r²SCAN single point (12 atoms, 72 k-points): 13 s on 4 vCPUs (Intel Xeon Platinum 8259CL).", "Our DFT code, HSE06 single point with band energies (12 atoms, 90 k-points, bands at 4 k-points): 68 s on 16 vCPUs (AMD EPYC).", "Our DFT code, r²SCAN single point with band energies (12 atoms, 162 k-points, bands at 4 k-points): 10 s on 4 vCPUs (AMD EPYC 9R45).", "Our DFT code, r²SCAN DFPT Γ-point phonons, permittivity and Born charges with their ground state (12 atoms, 5×5×5 k-mesh, further k-points of its own for the field's response): 3.0 min on 4 vCPUs (Intel Xeon Platinum 8488C).", "pydefect, finite-size charge corrections, 152 runs: 2 to 4 s each on 4 vCPUs, summing to 5.3 min.", "Its runs, timed or not, include those on the perfect crystal, and any on an element, but not those behind its hull of competing phases."]}}